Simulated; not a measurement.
{"formula": "C13H13NOSe", "space_group": "P-1", "property": "orbital make-up of the electronic states", "method": {"name": "r²SCAN+rVV10, with Löwdin's projections of the states", "program": "our DFT code", "known_error": "In our tests on 61 crystals, our DFT code and VASP agreed within 0.05 eV on a centre and 1 point on a share nine times in ten, but another choice of orbitals often changes a share by 10 to 60% of itself, and typically moves a centre by 0.1 eV, or by 0.3 for an early metal's d and 0.7 for a metal's p."}, "notes": ["Our DFT code projects the states on free atoms' orbitals, made orthogonal by Löwdin's method, and our own script averages over energy, so counts and shares are approximate.", "A shell's centre is the mean energy of the middle 80% of its filled states, over all its element's atoms, and its marks are the means around their 10% and 90% points. Its count includes its share of the bonds, so a formally empty shell has one too.", "Energies are from the valence-band top, and states are counted down to −12 eV. A shell may have gaps between its marks, so its centre is a mean and needn't be a level. Weight in a distant band can pull a mark far out, and the centre too.", "The shares of the highest filled and the lowest empty state are means over any states that are degenerate with them. Those within 0.3 eV can differ, since a flatter band nearby can outweigh that state.", "The rest of the states lies in shells that aren't named, such as most elements' outer s, or in no orbital, as between the atoms.", "These states are calculated without spin–orbit coupling, which would split Se 4p.", "The remaining notes are on the crystal's structure and ground state.", "In a crystal of molecules, the gap in r²SCAN+rVV10 was typically 35 to 45% narrower than by G₀W₀ in our tests."], "caution": "Some of these results are doubtful; see the notes after them.", "structure": {"cell": {"a": 7.025, "b": 8.114, "c": 11.087, "alpha": 109.77, "beta": 95.26, "gamma": 107}, "sites": [["C", "2i", 0.0557, 0.291, 0.3476], ["C", "2i", 0.07, 0.7732, 0.4722], ["C", "2i", 0.1035, 0.7477, 0.5889], ["C", "2i", 0.1233, 0.2394, 0.5823], ["C", "2i", 0.1566, 0.2082, 0.707], ["C", "2i", 0.1654, 0.1756, 0.9525], ["C", "2i", 0.2153, 0.3637, 0.9467], ["C", "2i", 0.249, 0.3038, 0.4013], ["C", "2i", 0.2619, 0.5502, 0.82], ["C", "2i", 0.2649, 0.5245, 0.0586], ["C", "2i", 0.2825, 0.2774, 0.518], ["C", "2i", 0.3124, 0.7112, 0.9293], ["C", "2i", 0.3133, 0.7039, 0.0535], ["H", "2i", 0.0027, 0.0956, 0.9131], ["H", "2i", 0.0173, 0.1106, 0.7138], ["H", "2i", 0.0312, 0.3113, 0.2566], ["H", "2i", 0.1945, 0.8072, 0.4234], ["H", "2i", 0.2035, 0.19, 0.0537], ["H", "2i", 0.2557, 0.7618, 0.6315], ["H", "2i", 0.2505, 0.0967, 0.8947], ["H", "2i", 0.2793, 0.1515, 0.711], ["H", "2i", 0.258, 0.5502, 0.7225], ["H", "2i", 0.3024, 0.6394, 0.239], ["H", "2i", 0.3536, 0.8432, 0.917], ["H", "2i", 0.3725, 0.3326, 0.3511], ["H", "2i", 0.4327, 0.285, 0.5593], ["O", "2i", 0.2669, 0.5088, 0.1757], ["N", "2i", 0.212, 0.3812, 0.828], ["Se", "2i", 0.3736, 0.9107, 0.2097]], "relaxed_in": "r²SCAN+rVV10", "starting_structure": "a measured one from the Crystallography Open Database"}, "values": {"filled_shells": {"C 2p": {"electrons_per_atom": 2.8, "centre_eV": -5.48, "lower_mark_eV": -9.7, "upper_mark_eV": -1.8}, "H 1s": {"electrons_per_atom": 0.6, "centre_eV": -6.2, "lower_mark_eV": -9.9, "upper_mark_eV": -3.6}, "O 2p": {"electrons_per_atom": 4.6, "centre_eV": -5.66, "lower_mark_eV": -9.5, "upper_mark_eV": -1.9}, "N 2p": {"electrons_per_atom": 3.1, "centre_eV": -7.03, "lower_mark_eV": -11.6, "upper_mark_eV": -2.6}, "Se 4p": {"electrons_per_atom": 4.4, "centre_eV": -1.09, "lower_mark_eV": -4.3, "upper_mark_eV": -0.1}}, "shares_within_0.3_eV_of_the_valence_band_top_percent": {"Se 4p": 64, "C 2p": 22, "N 2p": 6, "O 2p": 5, "H 1s": 2, "the rest": 2}, "shares_within_0.3_eV_of_the_conduction_band_bottom_percent": {"C 2p": 62, "N 2p": 18, "Se 4p": 10, "H 1s": 5, "the rest": 5}, "shares_of_the_highest_filled_state_percent": {"Se 4p": 57, "C 2p": 29, "O 2p": 7, "N 2p": 4, "H 1s": 2, "the rest": 1}, "shares_of_the_lowest_empty_state_percent": {"C 2p": 63, "N 2p": 18, "Se 4p": 9, "H 1s": 5, "the rest": 5}}, "ground_state": {"method": "r²SCAN+rVV10", "program": "our DFT code", "energy_above_hull_meV_per_atom": 172, "magnetic_order": "none"}, "notes_on_the_results": {"notes": ["What a shell has below the lowest energy that is counted, as in the 2s bands of N, O and F, is left out, so its count can be short. That limit may run through a band here, so the marks and centres of N 2p may depend on it."]}, "run_times": {"this_property": ["Our DFT code, r²SCAN+rVV10 single point with density of states (58 atoms, 48 k-points, 432-point k-mesh for the density of states): 1.9 min on 16 vCPUs (AMD EPYC)."]}}